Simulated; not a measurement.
{"formula": "Ce2AuP2O", "space_group": "P-1", "property": "a calculation that gave no result", "of": {"calculation": "small strains"}, "method": {"name": "small strains, for the crystal as relaxed in r²SCAN", "program": "The DFT code for the ground state"}, "notes": ["The remaining notes are on the crystal's structure and ground state.", "r²SCAN leaves the 4f electron of trivalent Ce at the Fermi level, which can make an insulator a metal. A partly filled 4f shell has several states in r²SCAN, and a calculation can end in one that is up to 0.1 eV per atom above the lowest.", "Beside the open 4f shell of trivalent Ce, Eu or Yb, the gap in r²SCAN usually opens at the 4f levels, and was 4 to 8 times too narrow in our tests on five oxides.", "r²SCAN can choose the wrong magnetic order, or give one to a crystal that really has none."], "caution": "The crystal's structure or ground state is in some doubt; see the notes after the results.", "structure": {"cell": {"a": 4.242, "b": 7.897, "c": 7.942, "alpha": 77.72, "beta": 75.15, "gamma": 75.28}, "sites": [["Ce", "2i", 0.1356, 0.1863, 0.0464], ["Ce", "2i", 0.1827, 0.7654, 0.3848], ["Au", "2i", 0.404, 0.3724, 0.2949], ["P", "2i", 0.1519, 0.4745, 0.7332], ["P", "2i", 0.4265, 0.954, 0.6429], ["O", "2i", 0.274, 0.8718, 0.0764]], "relaxed_in": "r²SCAN", "starting_structure": "a measured one from the Crystallography Open Database"}, "ground_state": {"method": "r²SCAN", "program": "dft", "energy_above_hull_meV_per_atom": 0, "magnetic_order": "ferromagnetic", "kind_of_order_is_decided_in_this_method": false}, "notes_on_the_results": {"notes": ["A strained cell's electrons did not reach self-consistency.", "The remaining notes are on the crystal's structure and ground state.", "The crystal's relaxation began in space group C2/m with 12 atoms in the primitive cell, and didn't keep that symmetry.", "The magnetic order is undecided, since an order that lay near or below parallel spins in rougher runs has no final run on this structure."]}, "run_times": {"this_calculation": ["r²SCAN relaxation in a fixed cell for the elastic constants, with its SCF unconverged, 7 runs (24 atoms, 6×6×6 k-mesh, spin-polarised): 19 to 42 min each on 16 vCPUs (AMD EPYC), summing to 3.1 h."]}}